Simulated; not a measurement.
{"formula": "Cu7Ag", "space_group": "C2/m", "property": "Bader charges", "method": {"name": "r²SCAN, with Bader's analysis of the density", "program": "our DFT code", "known_error": "In our tests on over 100 crystals, our DFT code's and VASP's mean charges of an element differed by 0.01 e in the median, and by about 0.3 e at most, in perchlorates, where our DFT code's match a calculation with all the electrons."}, "notes": ["Sites are numbered by element in the order of the structure's list, and are given only where an element's atoms differ by 0.05 e or more.", "A Bader charge is not an oxidation state: in a salt it's usually smaller, and in an alloy it also counts how the atoms share the space.", "Our own script averages the atoms' charges, and gives any maximum of the density on a bond between two like atoms of a non-metal or metalloid to those atoms.", "Electrons between the atoms, as in an electride, count as an atom's unless the density has a maximum there."], "values": {"mean_charges_e": {"Cu": 0.02, "Ag": -0.14}, "charges_of_unlike_sites_e": {"Cu1": 0.06, "Cu2": 0.03, "Cu3": 0.01, "Cu4": 0.01}, "mean_basin_volumes_Å3": {"Cu": 11.8, "Ag": 15.0}}, "structure": {"cell": {"a": 16.86, "b": 2.611, "c": 4.459, "beta": 94.26}, "sites": [["Cu", "2a", 0, 0, 0], ["Cu", "4i", 0.1316, 0, 0.3739], ["Cu", "4i", 0.2485, 0, 0.7521], ["Cu", "4i", 0.3725, 0, 0.1156], ["Ag", "2d", 0, 0.5, 0.5]], "relaxed_in": "r²SCAN", "starting_structure": "a calculated one from the Open Quantum Materials Database"}, "ground_state": {"method": "r²SCAN", "program": "our DFT code", "energy_above_hull_meV_per_atom": 66, "magnetic_order": "none"}, "notes_on_the_results": {"notes": ["The remaining notes are on the crystal's structure and ground state.", "Another structure of this formula, one from OQMD in space group Pmmm, lies 16 meV per atom below the crystal."]}, "run_times": {"this_property": ["Our DFT code, r²SCAN single point with Bader charges (8 atoms, 960 k-points): 18 s on 16 vCPUs (AMD EPYC)."]}}